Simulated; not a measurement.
{"formula": "MgCoSi2", "space_group": "Cmcm", "property": "orbital make-up of the electronic states", "method": {"name": "r²SCAN, with Löwdin's projections of the states", "program": "our DFT code", "known_error": "In our tests on 61 crystals, our DFT code and VASP agreed within 0.05 eV on a centre and 1 point on a share nine times in ten, but another choice of orbitals often changes a share by 10 to 60% of itself, and typically moves a centre by 0.1 eV, or by 0.3 for an early metal's d and 0.7 for a metal's p."}, "notes": ["Our DFT code projects the states on free atoms' orbitals, made orthogonal by Löwdin's method, and our own script averages over energy, so counts and shares are approximate.", "A shell's centre is the mean energy of the middle 80% of its filled states, over all its element's atoms, and its marks are the means around their 10% and 90% points. Its count includes its share of the bonds, so a formally empty shell has one too.", "Energies are from the Fermi level, and states are counted down to −12 eV, or −17 for Si 3p. A shell may have gaps between its marks, so its centre is a mean and needn't be a level. Weight in a distant band can pull a mark far out, and the centre too.", "Densities of states are of both spins, and are converged to about 5%, except beside narrow peaks and in dips. Those at the Fermi level are averaged over about 0.1 eV, so beside a steep edge they take in its tail.", "The rest of the states lies in shells that aren't named, such as most elements' outer s, or in no orbital, as between the atoms. Most metals' empty p shells aren't projected on, so their neighbours' counts and shares take in part of that weight.", "The remaining notes are on the crystal's structure and ground state.", "r²SCAN puts the magnetic metals Cr, Fe and Co too low in energy beside many of their compounds, so one that has been made can seem unstable, most of all where that element is among its competing phases."], "values": {"filled_shells": {"Co 3d": {"electrons_per_atom": 8.2, "centre_eV": -2.24, "lower_mark_eV": -4.3, "upper_mark_eV": -1.0}, "Si 3p": {"electrons_per_atom": 3.1, "centre_eV": -4.37, "lower_mark_eV": -8.8, "upper_mark_eV": -1.1}}, "states_at_the_fermi_level_per_eV_per_atom": 0.33, "mean_states_per_eV_per_atom_in_ranges_from_the_fermi_level": {"−1.5 to 0 eV": 0.47, "−0.3 to 0 eV": 0.3, "0 to 0.3 eV": 0.29, "0 to 1.5 eV": 0.22}, "shares_at_the_fermi_level_percent": {"Co 3d": 41, "Si 3p": 40, "the rest": 19}, "states_at_the_fermi_level_per_eV_per_atom_of_its_element": {"Co 3d": 0.54, "Si 3p": 0.26}}, "structure": {"cell": {"a": 3.616, "b": 8.886, "c": 6.758}, "sites": [["Mg", "4c", 0, 0.0611, 0.25], ["Co", "4c", 0, 0.7825, 0.25], ["Si", "8f", 0, 0.3468, 0.0494]], "relaxed_in": "r²SCAN", "starting_structure": "a calculated one from the Alexandria database"}, "ground_state": {"method": "r²SCAN", "program": "our DFT code", "energy_above_hull_meV_per_atom": 55, "magnetic_order": "none"}, "notes_on_the_results": {"notes": ["Within 1.5 eV of the Fermi level the density of states, per eV and atom and averaged over about 0.1 eV, is highest (1.03) at the lower end of that range. Within 1.5 eV of the Fermi level it is lowest (0.11) at +0.80 eV."]}, "run_times": {"this_property": ["Our DFT code, r²SCAN single point with density of states (8 atoms, 726 k-points, 4,000-point k-mesh for the density of states): 21 s on 16 vCPUs (AMD EPYC)."]}}